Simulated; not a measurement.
{"formula": "Hf6Ru7Ga16", "space_group": "Fm-3m", "property": "phonon spectrum", "method": {"name": "harmonic phonons by finite displacements in r²SCAN", "program": "Our DFT code for the forces and phonopy 4.13 for the interpolation, with our own scripts for the force constants and sums", "known_error": "In our tests of r²SCAN, 11 of 136 crystals with a measured structure had an imaginary mode, and in 7 crystals whose lowest mode was at 20i to 73i cm⁻¹, VASP's lay within 9 cm⁻¹ of it."}, "notes": ["The force constants are from frozen waves at 3 distinct wavevectors, on a superlattice that is at least 17 Å across.", "The electrons are smeared by 0.15 eV, which weakens any anomaly that comes from the Fermi surface.", "The zone's boundary is listed only where a wave doubles the cell.", "In a metal an imaginary mode can depend on the functional: in our test on a compound without moments, one of about 70i cm⁻¹ in r²SCAN was a real 75 in PBEsol.", "The k-points can move a metal's low modes far: in our tests a denser mesh raised one by half in one metal, and made a large imaginary one real in another.", "The dispersion's lines are in the reciprocal axes of the conventional cell, and run from Γ up to the wave that doubles the primitive cell. A point with * is interpolated, which is least sure for the lowest branches, and can make a real mode imaginary. A mode with * that lies below the lowest calculated one may be the interpolation's own error.", "A negative frequency is an imaginary one.", "The values leave out spin–orbit coupling."], "caution": "Some of these results are doubtful; see the notes after them.", "structure": {"cell": {"a": 12.26}, "sites": [["Hf", "24e", 0.2852, 0, 0], ["Ru", "4a", 0, 0, 0], ["Ru", "24d", 0, 0.25, 0.25], ["Ga", "32f", 0.1235, 0.1235, 0.1235], ["Ga", "32f", 0.345, 0.345, 0.345]], "relaxed_in": "r²SCAN", "starting_structure": "a calculated one from the Open Quantum Materials Database"}, "values": {"has_imaginary_modes": true, "most_imaginary_frequency_cm-1": -47, "most_imaginary_at": "X", "highest_frequency_cm-1": 276, "optical_frequencies_at_gamma_cm-1": [-44, -44, -44, 38, 38, 38, 45, 45, 45, 54, 54, 60, 60, 60, 64, 68, 68, 68, 100, 100, 100, 101, 101, 101, 104, 115, 115, 130, 130, 130, 132, 132, 132, 140, 140, 140, 149, 157, 157, 160, 160, 160, 162, 162, 162, 164, 164, 164, 165, 176, 176, 176, 184, 184, 184, 187, 187, 190, 191, 191, 191, 197, 197, 197, 205, 205, 205, 230, 233, 233, 233, 235, 235, 240, 240, 240, 260, 260, 260, 268, 268, 268, 272, 272], "frequencies_at_zone_boundary_cm-1": {"X": [-47, -39, -16, -16, -1, 36, 36, 51, 51, 70, 71, 71, 72, 72, 75, 77, 77, 79, 79, 79, 91, 93, 93, 94, 105, 108, 108, 110, 116, 124, 124, 125, 126, 126, 126, 129, 130, 130, 139, 146, 147, 153, 153, 155, 156, 158, 160, 160, 162, 163, 163, 172, 174, 175, 175, 177, 177, 178, 179, 181, 184, 184, 186, 187, 191, 201, 201, 204, 204, 208, 211, 224, 235, 235, 246, 246, 248, 250, 253, 256, 256, 263, 267, 267, 267, 269, 276], "L": [-43, -33, -33, 20, 20, 26, 40, 40, 48, 48, 59, 63, 63, 65, 68, 74, 79, 79, 86, 86, 90, 95, 95, 102, 102, 107, 114, 114, 116, 118, 118, 124, 126, 126, 129, 130, 136, 136, 144, 145, 145, 149, 152, 152, 156, 156, 162, 162, 168, 168, 168, 168, 170, 175, 176, 176, 179, 179, 179, 185, 185, 189, 189, 189, 196, 202, 203, 203, 204, 204, 211, 231, 231, 237, 239, 239, 252, 252, 253, 253, 259, 260, 267, 269, 269, 271, 271]}, "dispersion_cm-1": {"(ζ, 0, 0)": {"ζ = 0": [-44, -44, -44, 0, 0, 0, 38, 38, 38, 45, 45, 45, 54, 54, 60, 60, 60, 64, 68, 68, 68, 100, 100, 100, 101, 101, 101, 104, 115, 115, 130, 130, 130, 132, 132, 132, 140, 140, 140, 149, 157, 157, 160, 160, 160, 162, 162, 162, 164, 164, 164, 165, 176, 176, 176, 184, 184, 184, 187, 187, 190, 191, 191, 191, 197, 197, 197, 205, 205, 205, 230, 233, 233, 233, 235, 235, 240, 240, 240, 260, 260, 260, 268, 268, 268, 272, 272], "ζ = 1/2*": [-42, -31, -31, -31, 23, 35, 35, 44, 44, 53, 53, 56, 57, 65, 65, 71, 71, 74, 74, 76, 83, 90, 95, 95, 105, 107, 107, 111, 114, 120, 122, 122, 131, 131, 131, 134, 134, 142, 145, 145, 149, 149, 153, 157, 157, 162, 162, 162, 163, 164, 164, 171, 173, 175, 175, 180, 181, 183, 183, 184, 187, 187, 187, 191, 201, 201, 203, 203, 205, 206, 207, 229, 235, 235, 242, 242, 242, 242, 256, 258, 258, 258, 268, 268, 269, 270, 274], "ζ = 1": [-47, -39, -16, -16, -1, 36, 36, 51, 51, 70, 71, 71, 72, 72, 75, 77, 77, 79, 79, 79, 91, 93, 93, 94, 105, 108, 108, 110, 116, 124, 124, 125, 126, 126, 126, 129, 130, 130, 139, 146, 147, 153, 153, 155, 156, 158, 160, 160, 162, 163, 163, 172, 174, 175, 175, 177, 177, 178, 179, 181, 184, 184, 186, 187, 191, 201, 201, 204, 204, 208, 211, 224, 235, 235, 246, 246, 248, 250, 253, 256, 256, 263, 267, 267, 267, 269, 276]}, "(ζ, ζ, 0)": {"ζ = 0": [-44, -44, -44, 0, 0, 0, 38, 38, 38, 45, 45, 45, 54, 54, 60, 60, 60, 64, 68, 68, 68, 100, 100, 100, 101, 101, 101, 104, 115, 115, 130, 130, 130, 132, 132, 132, 140, 140, 140, 149, 157, 157, 160, 160, 160, 162, 162, 162, 164, 164, 164, 165, 176, 176, 176, 184, 184, 184, 187, 187, 190, 191, 191, 191, 197, 197, 197, 205, 205, 205, 230, 233, 233, 233, 235, 235, 240, 240, 240, 260, 260, 260, 268, 268, 268, 272, 272], "ζ = 1/2*": [-48, -37, -22, 5, 28, 28, 40, 49, 49, 56, 58, 65, 66, 68, 70, 70, 74, 79, 80, 83, 86, 90, 93, 101, 102, 103, 104, 117, 118, 119, 121, 122, 125, 130, 133, 135, 137, 140, 142, 144, 144, 151, 152, 152, 156, 160, 161, 161, 165, 165, 168, 170, 170, 176, 177, 178, 179, 179, 181, 181, 185, 186, 188, 190, 195, 198, 202, 205, 206, 207, 208, 233, 235, 235, 239, 240, 247, 248, 254, 257, 258, 260, 267, 267, 270, 271, 273], "ζ = 2/3*": [-49, -38, -20, -14, 32, 32, 48, 52, 55, 57, 58, 60, 72, 72, 74, 75, 81, 81, 83, 85, 86, 88, 91, 98, 102, 104, 114, 114, 114, 121, 123, 125, 125, 128, 131, 133, 133, 138, 139, 143, 149, 150, 151, 152, 154, 157, 162, 163, 163, 167, 168, 168, 170, 173, 175, 176, 178, 179, 181, 183, 183, 185, 187, 188, 191, 198, 201, 205, 206, 207, 209, 231, 235, 238, 239, 242, 251, 251, 253, 254, 258, 263, 267, 267, 268, 272, 273], "ζ = 1": [-47, -39, -16, -16, -1, 36, 36, 51, 51, 70, 71, 71, 72, 72, 75, 77, 77, 79, 79, 79, 91, 93, 93, 94, 105, 108, 108, 110, 116, 124, 124, 125, 126, 126, 126, 129, 130, 130, 139, 146, 147, 153, 153, 155, 156, 158, 160, 160, 162, 163, 163, 172, 174, 175, 175, 177, 177, 178, 179, 181, 184, 184, 186, 187, 191, 201, 201, 204, 204, 208, 211, 224, 235, 235, 246, 246, 248, 250, 253, 256, 256, 263, 267, 267, 267, 269, 276]}, "(ζ, ζ, ζ)": {"ζ = 0": [-44, -44, -44, 0, 0, 0, 38, 38, 38, 45, 45, 45, 54, 54, 60, 60, 60, 64, 68, 68, 68, 100, 100, 100, 101, 101, 101, 104, 115, 115, 130, 130, 130, 132, 132, 132, 140, 140, 140, 149, 157, 157, 160, 160, 160, 162, 162, 162, 164, 164, 164, 165, 176, 176, 176, 184, 184, 184, 187, 187, 190, 191, 191, 191, 197, 197, 197, 205, 205, 205, 230, 233, 233, 233, 235, 235, 240, 240, 240, 260, 260, 260, 268, 268, 268, 272, 272], "ζ = 1/4*": [-42, -37, -37, 21, 21, 28, 28, 32, 46, 46, 52, 58, 60, 60, 60, 71, 71, 71, 71, 82, 82, 90, 90, 102, 102, 102, 102, 110, 121, 121, 125, 127, 127, 127, 134, 134, 140, 141, 141, 143, 149, 154, 154, 156, 159, 159, 161, 161, 163, 163, 167, 174, 176, 176, 176, 180, 180, 182, 182, 183, 188, 190, 190, 190, 200, 200, 201, 203, 205, 205, 214, 232, 232, 235, 239, 239, 243, 243, 253, 258, 258, 260, 267, 268, 268, 272, 272], "ζ = 1/2": [-43, -33, -33, 20, 20, 26, 40, 40, 48, 48, 59, 63, 63, 65, 68, 74, 79, 79, 86, 86, 90, 95, 95, 102, 102, 107, 114, 114, 116, 118, 118, 124, 126, 126, 129, 130, 136, 136, 144, 145, 145, 149, 152, 152, 156, 156, 162, 162, 168, 168, 168, 168, 170, 175, 176, 176, 179, 179, 179, 185, 185, 189, 189, 189, 196, 202, 203, 203, 204, 204, 211, 231, 231, 237, 239, 239, 252, 252, 253, 253, 259, 260, 267, 269, 269, 271, 271]}}, "density_of_states": {"bin_width_cm-1": 20, "percent_of_modes": [1, 2, 5, 8, 7, 7, 10, 9, 13, 10, 6, 5, 7, 6], "percent_imaginary": 4.3}, "mean_frequency_cm-1": null, "zero_point_energy_meV_per_atom": null, "vibrational_entropy_J_per_K_mol_atoms": null, "isochoric_heat_capacity_J_per_K_mol_atoms": null}, "ground_state": {"method": "r²SCAN", "program": "our DFT code", "energy_above_hull_meV_per_atom": 94, "magnetic_order": "none"}, "notes_on_the_results": {"notes": ["The imaginary modes weren't calculated again with more k-points, although too few can make one where the bands are steep.", "There are imaginary modes at 3 of the 3 wavevectors that were calculated. The lowest calculated mode is 47i cm⁻¹ at X. It has 42% of its kinetic energy on Hf, 32% on Ru and 26% on Ga, and moves the atoms mostly across the wavevector. Ru moves furthest. So the crystal, as calculated, would distort at 0 K, unless zero-point motion prevents it. Heat can make such a structure stable, which harmonic phonons can't show.", "The sums over the modes don't count as values, since they need every mode to be real. With every imaginary mode, which is 4.3% of all, taken as a real one of the same size, the sums over the zone give a mean frequency of 149 cm⁻¹, a zero-point energy of 27.8 meV per atom, and at 298 K an entropy of 37.7 and a heat capacity of 23.7 J/(K·mol of atoms)."]}, "run_times": {"this_property": ["Our DFT code, r²SCAN single point, 28 runs: from 21 s (29 atoms, 6×6×6 k-mesh) to 7.5 min (58 atoms, 108 k-points) on 16 vCPUs, summing to 1.8 h.", "phonopy, phonon spectrum and thermal properties from given force constants (29 atoms): 3 s on 4 vCPUs (AMD EPYC).", "phonopy, phonon density of states from given force constants (29 atoms): 3 s on 4 vCPUs (AMD EPYC).", "phonopy, phonon dispersion from given force constants (29 atoms): 2 s on 4 vCPUs (AMD EPYC).", "Together these used 29 vCPU-hours."]}}